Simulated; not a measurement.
{"formula": "YFeSn2", "space_group": "P-1", "property": "plasma frequency and Fermi velocity", "method": {"name": "r²SCAN", "program": "The DFT code and BoltzTraP2 26.3.1", "known_error": "In our tests on 28 metals, its plasma frequencies missed the measured ones by 13% in the median and were mostly too high, most of all in the magnets Fe and FeSn, at 1.7 and 2.6 times the measured."}, "notes": ["BoltzTraP2 interpolated the bands from 6994 irreducible k-points. The sums over the Fermi surface are at 300 K, without spin–orbit coupling. The plasma frequency is Drude's, unscreened. All electrons are taken to have one mean free path λ, which isn't calculated. Correlations that make electrons heavier are left out.", "These are the figures of the magnetic order that is given, and can change much with that order.", "The remaining notes are on the crystal's structure and ground state.", "r²SCAN puts the magnetic metals Cr, Fe and Co too low in energy beside many of their compounds, so one that has been made can seem unstable, most of all where that element is among its competing phases.", "r²SCAN can give a metal moments that are too large, or that the real one lacks, and can choose the wrong order."], "structure": {"cell": {"a": 4.399, "b": 4.544, "c": 9.437, "alpha": 82.76, "beta": 89.94, "gamma": 89.35}, "sites": [["Y", "2i", 0.247, 0.2077, 0.2607], ["Fe", "2i", 0.2281, 0.3283, 0.8475], ["Sn", "2i", 0.2466, 0.3375, 0.5811], ["Sn", "2i", 0.26, 0.7682, 0.9991]], "relaxed_in": "r²SCAN", "starting_structure": "a guess, made by putting other elements into a known structure and scaling its cell"}, "values": {"plasma_frequency_eV": 1.5, "rms_fermi_velocity_1e5_m_per_s": 2.82, "resistivity_times_mean_free_path_1e-16_ohm_m2": 68.6, "lowest_plasma_frequency_eV": 1.17, "highest_plasma_frequency_eV": 1.89, "resistivity_times_mean_free_path_along_best_axis_1e-16_ohm_m2": 47.5, "resistivity_times_mean_free_path_along_worst_axis_1e-16_ohm_m2": 92.4}, "ground_state": {"method": "r²SCAN", "program": "dft", "energy_above_hull_meV_per_atom": 227, "magnetic_order": "antiferromagnetic"}, "notes_on_the_results": {"notes": ["The plasma frequency is 1.89 eV at 20° from [1−10], 1.33 at 17° from [110] and 1.17 at 8° from c, with a root mean square of 1.50. On their own k-mesh, these sums have 0.25 states per eV and atom at the Fermi level.", "The resistivity times λ is 47.5 × 10⁻¹⁶ Ω m² at 16° from [1−10], 84.3 at 26° from [11−1] and 92.4 at 9° from [111], with a harmonic mean of 68.6.", "The remaining notes are on the crystal's structure and ground state.", "The crystal's relaxation began in space group Cmcm with 8 atoms in the primitive cell, and didn't keep that symmetry."]}, "run_times": {"this_property": ["r²SCAN single point with band energies, 24 runs (16 atoms, 280 k-points, spin-polarised): from 78 s to 2.9 min (both of those: bands at 583 k-points) on 16 vCPUs (AMD EPYC), summing to 51 min.", "BoltzTraP2, band interpolation and Boltzmann transport, 4 runs (16 atoms, 12 bands): from 4 s (122 irreducible k-points) to 31 s (2,450 irreducible k-points) on 4 vCPUs (AMD EPYC), summing to 45 s.", "BoltzTraP2, band interpolation and Boltzmann transport (16 atoms, 12 bands, 6,994 irreducible k-points): 84 s on 32 vCPUs (AMD EPYC).", "Together these used 15 vCPU-hours."]}}